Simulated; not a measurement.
{"formula": "BaLaTi2O6", "space_group": "P4/mmm", "property": "magnetic ground state among collinear orders", "method": {"name": "r²SCAN+U (U = 1.4 eV on Ti)", "program": "dft", "known_error": "On oxides and halides with a U in our tests, it told rightly whether a magnet has a net moment or is an antiferromagnet in 158 of 184, missed measured ordered moments by 0.3 μB on average, and gave an order to 10 of 11 that really have none. Its competing phases and elements may have used one too. Put on one zero, their energies agreed within 0.13 meV per atom in nine of ten, but about one magnetic run in fifty ended in another state."}, "notes": ["The moments are spins alone, and a site's is that within a sphere whose radius is about 0.4 of its atom's shortest bond.", "The polarisation is averaged over about 0.1 eV.", "A U can give moments to a compound with one d electron that really has none, as it does the metal SrVO₃, and VO₂, whose ions really pair."], "caution": "Some of these results are doubtful; see the notes after them.", "structure": {"cell": {"a": 3.979, "c": 7.919}, "sites": [["Ba", "1a", 0, 0, 0], ["La", "1b", 0, 0, 0.5], ["Ti", "2h", 0.5, 0.5, 0.2529], ["O", "1c", 0.5, 0.5, 0], ["O", "1d", 0.5, 0.5, 0.5], ["O", "4i", 0, 0.5, 0.2676]], "relaxed_in": "r²SCAN+U (U = 1.4 eV on Ti)", "starting_structure": "a calculated one, made by putting other elements into a structure from the Materials Project or the Crystallography Open Database and relaxing it with the learned potential PET-OMat"}, "values": {"magnetic_order": "ferromagnetic", "kind_of_order_is_decided_in_this_method": true, "net_moment_μB_per_formula_unit": 1.0, "magnetisation_T": 0.093, "site_moments_μB": {"Ti": 0.35}, "spin_polarisation_at_fermi_level_percent": 98, "whole_band_gap_of_the_insulating_spin_eV": 3.56, "list_of_orders": [{"order": "parallel spins", "energy_meV_per_magnetic_atom": 0}, {"order": "spins opposed in all of the Ti–Ti pairs at 3.91 Å, none at 3.98 Å and none at 4.01 Å", "energy_meV_per_magnetic_atom": 7.6}, {"order": "spins opposed in none of the Ti–Ti pairs at 3.91 Å, none at 3.98 Å and all at 4.01 Å", "energy_meV_per_magnetic_atom": 14.3}, {"order": "spins opposed in all of the Ti–Ti pairs at 3.91 Å, half at 3.98 Å and none at 4.01 Å (0.2 μB on Ti)", "energy_meV_per_magnetic_atom": 22}]}, "ground_state": {"method": "r²SCAN+U", "program": "dft", "energy_above_hull_meV_per_atom": 3}, "notes_on_the_results": {"notes": ["By their coarse meshes of k-points, the list's energies can be several meV off.", "The pairs that O bridges at over 140° are Ti–O–Ti at 3.91 to 4.01 Å (173 to 180°).", "This is the lowest state found from 13 collinear starts. The list's distances and energies, per Ti, are from rougher runs with fewer k-points, on the structure relaxed from parallel spins. With the two compared states relaxed and with the full k-points, the best other state lies 7.2 meV per Ti higher. The best other state turns over less often than the simplest orders do, as with two layers up and two down. None of those simplest orders was found below the state without moments. Against parallel spins, that lies at +25 meV per Ti with the full k-points. The list leaves out the state without moments, which lies at +24.", "The Ti ions lie on a symmetry axis and, by a rough count from the net moment, may have their d level partly filled, and no run started from a Jahn–Teller distortion that alternates from ion to ion. So r²SCAN+U could have missed a gap that needs such a distortion, or an order of the orbitals or charges.", "The electrons with a U may settle in several states, and this is the lowest that a search found in this cell.", "It is a half-metal, with its gap in the minority spin.", "The crystal comes out as a metal with its U, which suits insulators: a U favours moments, and an order of charges or orbitals that would open a gap can be missed."]}}